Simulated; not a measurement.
{"formula": "ZnF2", "space_group": "P4_2/mnm", "property": "phonon spectrum", "method": {"name": "harmonic phonons by finite displacements in r²SCAN", "program": "The DFT code for the forces and phonopy 4.13 for the interpolation, with our own scripts for the force constants and sums", "known_error": "In our tests of r²SCAN on insulators without moments, the highest optical frequency at Γ, without any longitudinal shift, was typically 1.3% from the measured one (91 crystals) and the entropy at 298 K 1.2% (62), with nine in ten within about 6 and 4%, but one soft polar mode was 30% too low."}, "notes": ["The force constants are from frozen waves at 11 distinct wavevectors, on a superlattice that is at least 13 Å across.", "The LO–TO splitting is from Born charges and ε∞ found by perturbation theory with r²SCAN.", "The sums over the modes are given whether or not the crystal survives to each temperature, and leave out anharmonicity and thermal expansion.", "An instability between the calculated wavevectors could be missed, as could a weak one to a uniform strain.", "The Debye temperature is that of a Debye spectrum with the same mean frequency, and can lie far from the usual one, which rests on the sound waves.", "The dispersion's lines are in the reciprocal axes of the conventional cell, and run from Γ up to the wave that doubles the primitive cell. A point with * is interpolated, which is least sure for the lowest branches, and can make a real mode imaginary. At ζ = 0 the longitudinal modes have their shift for that direction.", "The remaining notes are on the crystal's structure and ground state.", "The gap of a halide in r²SCAN is typically 25 to 35% too narrow, by our tests."], "structure": {"cell": {"a": 4.703, "c": 3.127}, "sites": [["Zn", "2a", 0, 0, 0], ["F", "4f", 0.3032, 0.3032, 0]], "relaxed_in": "r²SCAN", "starting_structure": "a measured one from the Crystallography Open Database"}, "values": {"has_imaginary_modes": false, "highest_frequency_cm-1": 523, "optical_frequencies_at_gamma_cm-1": [58, 119, 168, 168, 246, 246, 248, 248, 251, 297, 343, 360, 388, 388, 521], "frequencies_at_zone_boundary_cm-1": {"M": [66, 66, 92, 92, 164, 164, 174, 174, 249, 249, 290, 290, 328, 328, 387, 387, 483, 483], "A": [74, 74, 157, 157, 173, 173, 180, 180, 248, 248, 310, 310, 356, 356, 358, 358, 480, 480], "X": [86, 86, 109, 109, 165, 165, 183, 183, 244, 244, 252, 252, 333, 333, 364, 364, 515, 515], "R": [99, 99, 138, 138, 166, 166, 169, 169, 270, 270, 281, 281, 347, 347, 427, 427, 456, 456], "Z": [108, 108, 161, 161, 176, 176, 178, 178, 254, 254, 340, 340, 358, 358, 365, 365, 465, 465]}, "dispersion_cm-1": {"(ζ, 0, 0)": {"ζ = 0": [0, 0, 0, 58, 119, 168, 227, 246, 248, 248, 251, 258, 297, 343, 360, 388, 506, 521], "ζ = 1/8*": [24, 36, 46, 68, 117, 168, 223, 235, 246, 247, 256, 258, 301, 345, 358, 386, 506, 521], "ζ = 1/4*": [48, 70, 84, 93, 111, 168, 214, 217, 244, 247, 251, 260, 310, 350, 353, 379, 508, 520], "ζ = 3/8*": [69, 98, 101, 103, 132, 171, 195, 199, 243, 246, 249, 257, 321, 344, 357, 371, 512, 519], "ζ = 1/2": [86, 86, 109, 109, 165, 165, 183, 183, 244, 244, 252, 252, 333, 333, 364, 364, 515, 515]}, "(ζ, ζ, 0)": {"ζ = 0": [0, 0, 0, 58, 119, 168, 227, 246, 248, 248, 251, 258, 297, 343, 360, 388, 506, 521], "ζ = 1/8*": [23, 34, 75, 79, 115, 167, 214, 233, 245, 248, 252, 264, 304, 347, 356, 388, 500, 523], "ζ = 1/4*": [45, 64, 105, 108, 142, 166, 171, 215, 243, 248, 252, 277, 316, 346, 359, 388, 491, 517], "ζ = 3/8*": [61, 85, 96, 108, 140, 165, 170, 194, 246, 249, 275, 287, 325, 334, 375, 387, 485, 498], "ζ = 1/2": [66, 66, 92, 92, 164, 164, 174, 174, 249, 249, 290, 290, 328, 328, 387, 387, 483, 483]}, "(0, 0, ζ)": {"ζ = 0": [0, 0, 0, 58, 119, 168, 168, 246, 246, 248, 248, 251, 343, 360, 388, 388, 477, 521], "ζ = 1/8*": [36, 36, 74, 84, 147, 164, 164, 238, 238, 246, 264, 264, 348, 362, 385, 385, 474, 516], "ζ = 1/4": [70, 70, 106, 159, 159, 161, 200, 218, 218, 231, 298, 298, 358, 363, 376, 376, 466, 502], "ζ = 3/8*": [98, 98, 142, 157, 157, 192, 192, 208, 222, 245, 327, 327, 363, 365, 365, 366, 460, 483], "ζ = 1/2": [108, 108, 161, 161, 176, 176, 178, 178, 254, 254, 340, 340, 358, 358, 365, 365, 465, 465]}}, "density_of_states": {"bin_width_cm-1": 40, "percent_of_modes": [0, 3, 11, 12, 14, 8, 11, 9, 9, 7, 4, 5, 6, 0]}, "mean_frequency_cm-1": 256, "mean_frequency_by_element_cm-1": {"Zn": 190, "F": 289}, "debye_temperature_of_the_mean_frequency_K": 491, "widest_gap_cm-1": 0, "zero_point_energy_meV_per_atom": 47.6, "vibrational_free_energy_meV_per_atom": {"50 K": 47, "100 K": 45, "200 K": 33, "298 K": 12, "600 K": -94, "1000 K": -291}, "vibrational_entropy_J_per_K_mol_atoms": {"50 K": 1.6, "100 K": 6.5, "200 K": 16.8, "298 K": 24.8, "600 K": 41.0, "1000 K": 53.4}, "isochoric_heat_capacity_J_per_K_mol_atoms": {"50 K": 3.9, "100 K": 10.7, "200 K": 18.6, "298 K": 21.6, "600 K": 24.0, "1000 K": 24.6}, "isochoric_specific_heat_at_298_K_J_per_g_K": 0.626, "mean_on_site_force_constant_N_per_m": {"Zn": 175, "F": 111}, "rms_displacement_along_one_axis_at_298_K_Å": {"Zn": 0.086, "F": 0.107}, "rms_displacement_along_one_axis_at_0_K_Å": {"Zn": 0.042, "F": 0.063}, "rms_displacement_by_axis_at_298_K_Å": {"Zn": {"c": 0.077, "perpendicular to c": 0.09}, "F": {"c": 0.093, "perpendicular to c": 0.113}}}, "measured": ["The measured heat capacity is 21.9 J/(K·mol of atoms), at 298.15 K (quoted by the CRC Handbook of Chemistry and Physics, 2000).", "The measured standard entropy is 24.57 J/(K·mol of atoms), at 298.15 K (quoted by the CRC Handbook of Chemistry and Physics, 2000).", "The measured highest Raman-active phonon that isn't an LO mode is 522 cm⁻¹, at room temperature, by Raman scattering, on a single crystal (Porto et al., Physical Review, 1967).", "A measured heat capacity is at constant pressure, and so tends to lie above one at constant volume. It also includes any share of the spins and of the conduction electrons.", "A measured entropy includes any share of the spins and of the conduction electrons, and what expansion adds, which a value at a fixed volume leaves out.", "A measured frequency includes anharmonicity, which a harmonic one leaves out, and a mode that the measurement doesn't see can lie higher.", "Measured: Debye temperature 294 K (rutile, from Moessbauer effect, Zn-67 Moessbauer).", "Measured: Debye temperature 280 K (rutile, powder, effective value, low temperature, Mössbauer and specific heat).", "Measured: heat capacity 65.7 J/(mol K) (298 K).", "Measured: heat capacity 65.7 J/(mol K) (298.15 K, evaluated compilation).", "Measured: heat capacity 65.7 J/(mol K), or 21.9 J/(K·mol of atoms) (298 K).", "Measured: highest zone-centre phonon 522 cm⁻¹ (rutile, single crystal, B2g, Raman).", "Measured: highest zone-centre phonon 522 cm⁻¹ (rutile, B2g Raman).", "Measured: standard entropy 73.68 J/(mol K), or 24.56 J/(K·mol of atoms) (298 K).", "Measured: standard entropy 73.7 J/(mol K) (298 K).", "Measured: standard entropy 24.56 J/(K·mol of atoms) (298 K)."], "ground_state": {"method": "r²SCAN", "program": "dft", "energy_above_hull_meV_per_atom": 0, "magnetic_order": "none"}, "notes_on_the_results": {"notes": ["The optical frequencies at Γ are without the shift of the longitudinal modes, which takes none above the highest.", "The zone's boundary is listed only where a wave doubles the cell. The softest mode there has 82% of its kinetic energy on Zn and 18% on F, and moves the atoms mostly perpendicular to c. Zn moves furthest.", "The spectrum has no gap wider than 6 cm⁻¹."]}, "run_times": {"this_property": ["r²SCAN single point, 17 runs: from 8 s (6 atoms, 256 k-points) to 24 s (12 atoms, 128 k-points) on 4 vCPUs (AMD EPYC), summing to 4.7 min.", "r²SCAN single point, 19 runs: from 9 s (24 atoms, 64 k-points) to 30 s (48 atoms, 32 k-points) on 16 vCPUs (AMD EPYC), summing to 6.4 min.", "r²SCAN DFPT permittivity and Born charges with their ground state (6 atoms, 128 k-points, further k-points of its own for the field's response): 12 s on 4 vCPUs (AMD EPYC).", "phonopy, phonon spectrum and thermal properties from given force constants (6 atoms): 2 s on 4 vCPUs (AMD EPYC).", "phonopy, phonon density of states from given force constants (6 atoms): 2 s on 4 vCPUs (AMD EPYC).", "phonopy, phonon dispersion from given force constants (6 atoms): 2 s on 4 vCPUs (AMD EPYC).", "Together these used 2.0 vCPU-hours."]}}